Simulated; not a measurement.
{"material": "amorphous Mg₀.₈Al₀.₂O₁.₁ on Si", "family": "amorphous insulators on silicon, germanium and other cubic channels", "design": {"channel": "Si", "host": "Mg", "guest": "Al", "share": 0.2, "nitrogen": 0}, "what": "one periodic stack of amorphous Mg₀.₈Al₀.₂O₁.₁ and Si(001), with two interfaces", "formula": "Al14Mg56O93Si88", "method": "A stack is periodic, with two abrupt interfaces on Si(001), and has no native oxide, interlayer, hydrogen or fixed charge. The insulator has just enough extra anions to take the electrons of the faces' cut bonds. The insulator was melted and quenched between the faces by the learned potential PET-MAD, with every mass set to 25 u, under restraints that keep the channel whole, its back bonds free of anions, the anions apart and the film unpolarised. Then r²SCAN relaxed it for up to about eight steps at one k-point, with the channel's inner planes held, and lined up the two sides by the potentials at their atoms. The insulator's edges are medians over 6 cells of the glass alone, which PET-MAD quenched and r²SCAN relaxed. They are from PBE0 with 1/ε∞ of exact exchange, in one snapshot of PET-MAD's zero-point and 300 K vibrations. The channel's edges are HSE06's at r²SCAN's lattice, with the valence edge raised as spin–orbit coupling raises r²SCAN's. The code is our DFT code, but for the channel's lattice and spin–orbit shift and the glass's ε∞, which are VASP's.", "check_against_measurements": {"summary": "This method failed its check, against internal photoemission from one group on 12 channels and photoemission from seven groups on silicon. Between channels, a change in the insulator's conduction edge over the channel's valence edge was 0.68 eV off (root mean square), where 0.5 was allowed and predicting no change gives 0.70. A change of insulator was 0.69 eV off for electrons, against 0.64, and 0.87 for holes, against 0.92. Without silica, both were about twice as far off as predicting no change. Against internal photoemission, the conduction edges of insulators other than silica lay 0.5 eV too low on silicon, on average, and 0.5 eV too high on germanium. Barriers for holes were 0.7 eV too high on average, and Al₂O₃'s and HfO₂'s on silicon 0.9 to 2.3 eV too high. Nine of the alloy channels weren't compared, SiGe among them. The channel's gap, which the barrier for electrons subtracts, is unchecked, as are the density, the permittivity and the bonds.", "properties": {}}, "caveats": ["The potential feels no long-range field, and it sets where the ions near the interface end up, and so the interface's dipole. Melting eight pairs again in r²SCAN moved their mean barriers by up to 0.7 eV, and the standard errors leave that out.", "A stack has a gap if r²SCAN gives it over 0.3 eV at its one k-point. The others are averaged in, and the mean is unsound if they are the majority.", "By our own rule, a cell is partly crystallised if its cations' strongest Bragg peak is over half a perfect crystal's. Glassy ones have 0.15 to 0.4 of it, and some lie between.", "The hybrid's gaps of these glasses can miss those of real films by about 2 eV either way. Silica's is 9.9 eV against a measured 8.9 (Afanas'ev and Stesmans, 2000)."], "against_photoemission": "This very pair wasn't compared. In the check's MgO on Si, the insulator's conduction edge over the channel's valence edge is 0.80 eV below one group's measured value, and the barrier for holes is 0.31 eV above what follows from that group's gap of the insulator. This design may miss by another amount.", "this_stack": {"electron_barrier_ev": 1.604, "hole_barrier_ev": 3.347, "r2scan_gap_at_one_k_point_ev": 1.257}, "mean_of_all_stacks": {"electron_barrier_ev": 1.665, "hole_barrier_ev": 3.286, "percent_with_a_gap": 90.0}, "partly_crystallised": false, "strongest_bragg_peak_of_the_cations": 0.259, "mean_atom_of_the_channel_faces": {"bonds_to_insulator_anions": 2.0, "bonds_to_insulator_cations": 0.188, "bonds_along_the_face": 0.0, "share_with_under_four_bonds": 0.0}, "largest_force_left_ev_angstrom": 0.032, "quench_ps": 14.4, "structure_from_learned_potential": {"lattice_angstrom": [[10.88, 0.0, 0.0], [0.0, 10.88, 0.0], [0.0, 0.0, 32.426]], "sites_fractional": [["Si", 0.9785, 0.9729, 0.4128], ["Si", 0.2657, 0.2756, 0.4198], ["Si", 0.9981, 0.4757, 0.4182], ["Si", 0.2825, 0.7687, 0.4192], ["Si", 0.4948, 0.986, 0.4212], ["Si", 0.781, 0.2608, 0.4201], ["Si", 0.4751, 0.4823, 0.4207], ["Si", 0.7688, 0.7634, 0.4252], ["Si", 0.131, 0.3734, 0.374], ["Si", 0.3789, 0.1278, 0.3811], ["Si", 0.1301, 0.8665, 0.3772], ["Si", 0.3792, 0.6236, 0.3765], ["Si", 0.6267, 0.3724, 0.3821], ["Si", 0.8742, 0.1211, 0.3746], ["Si", 0.631, 0.8711, 0.3798], ["Si", 0.8773, 0.6225, 0.3817], ["Si", 0.0014, 0.2484, 0.3344], ["Si", 0.2519, 0.0027, 0.3371], ["Si", 0.9994, 0.7449, 0.3364], ["Si", 0.2515, 0.5039, 0.3343], ["Si", 0.5028, 0.2504, 0.3374], ["Si", 0.7461, 0.9976, 0.335], ["Si", 0.5041, 0.751, 0.3359], ["Si", 0.7489, 0.5003, 0.3382], ["Si", 0.125, 0.125, 0.2936], ["Si", 0.375, 0.375, 0.2936], ["Si", 0.125, 0.625, 0.2936], ["Si", 0.375, 0.875, 0.2936], ["Si", 0.625, 0.125, 0.2936], ["Si", 0.875, 0.375, 0.2936], ["Si", 0.625, 0.625, 0.2936], ["Si", 0.875, 0.875, 0.2936], ["Si", 0.0, 0.0, 0.2516], ["Si", 0.25, 0.25, 0.2516], ["Si", 0.0, 0.5, 0.2516], ["Si", 0.25, 0.75, 0.2516], ["Si", 0.5, 0.0, 0.2516], ["Si", 0.75, 0.25, 0.2516], ["Si", 0.5, 0.5, 0.2516], ["Si", 0.75, 0.75, 0.2516], ["Si", 0.125, 0.375, 0.2097], ["Si", 0.375, 0.125, 0.2097], ["Si", 0.125, 0.875, 0.2097], ["Si", 0.375, 0.625, 0.2097], ["Si", 0.625, 0.375, 0.2097], ["Si", 0.875, 0.125, 0.2097], ["Si", 0.625, 0.875, 0.2097], ["Si", 0.875, 0.625, 0.2097], ["Si", 0.0, 0.25, 0.1678], ["Si", 0.25, 0.0, 0.1678], ["Si", 0.0, 0.75, 0.1678], ["Si", 0.25, 0.5, 0.1678], ["Si", 0.5, 0.25, 0.1678], ["Si", 0.75, 0.0, 0.1678], ["Si", 0.5, 0.75, 0.1678], ["Si", 0.75, 0.5, 0.1678], ["Si", 0.125, 0.125, 0.1258], ["Si", 0.375, 0.375, 0.1258], ["Si", 0.125, 0.625, 0.1258], ["Si", 0.375, 0.875, 0.1258], ["Si", 0.625, 0.125, 0.1258], ["Si", 0.875, 0.375, 0.1258], ["Si", 0.625, 0.625, 0.1258], ["Si", 0.875, 0.875, 0.1258], ["Si", 0.999, 0.0048, 0.082], ["Si", 0.245, 0.2567, 0.0825], ["Si", 0.9991, 0.5015, 0.0838], ["Si", 0.2511, 0.7524, 0.082], ["Si", 0.4979, 0.0032, 0.086], ["Si", 0.7485, 0.2543, 0.0826], ["Si", 0.4937, 0.5063, 0.0817], ["Si", 0.7479, 0.7538, 0.084], ["Si", 0.1241, 0.3854, 0.0382], ["Si", 0.3796, 0.1332, 0.0448], ["Si", 0.1314, 0.8865, 0.04], ["Si", 0.3778, 0.6353, 0.0357], ["Si", 0.619, 0.3818, 0.0405], ["Si", 0.8792, 0.1351, 0.0388], ["Si", 0.6225, 0.8824, 0.044], ["Si", 0.8761, 0.6322, 0.0429], ["Si", 0.9782, 0.2842, 0.9947], ["Si", 0.2819, 0.9984, 0.0005], ["Si", 0.0187, 0.742, 0.0023], ["Si", 0.2273, 0.5326, 0.9949], ["Si", 0.5155, 0.2339, 0.9994], ["Si", 0.724, 0.0287, 0.0038], ["Si", 0.4888, 0.7898, 0.9958], ["Si", 0.7591, 0.4975, 0.0019], ["Al", 0.2168, 0.1625, 0.6539], ["O", 0.9822, 0.7256, 0.7515], ["Mg", 0.3377, 0.112, 0.5592], ["Mg", 0.6819, 0.17, 0.8672], ["O", 0.4596, 0.2636, 0.9544], ["Al", 0.8829, 0.9118, 0.932], ["Mg", 0.8595, 0.0129, 0.5769], ["O", 0.0336, 0.0564, 0.5398], ["Mg", 0.6614, 0.8144, 0.5207], ["O", 0.9614, 0.8712, 0.5975], ["O", 0.5556, 0.766, 0.952], ["Mg", 0.3083, 0.5451, 0.6694], ["O", 0.983, 0.5873, 0.5891], ["O", 0.5358, 0.0125, 0.4688], ["Al", 0.5648, 0.4611, 0.721], ["O", 0.0734, 0.6271, 0.8349], ["Mg", 0.592, 0.6824, 0.7565], ["Mg", 0.3267, 0.5294, 0.7553], ["O", 0.0605, 0.5023, 0.4629], ["O", 0.2653, 0.9904, 0.5209], ["O", 0.4998, 0.3785, 0.7627], ["Mg", 0.6949, 0.8008, 0.6197], ["O", 0.7569, 0.463, 0.6093], ["O", 0.9929, 0.0271, 0.7613], ["Mg", 0.9118, 0.7298, 0.5617], ["O", 0.8949, 0.3637, 0.4291], ["O", 0.7735, 0.9636, 0.5227], ["Mg", 0.4652, 0.7336, 0.6795], ["O", 0.9173, 0.8257, 0.8201], ["O", 0.7, 0.5447, 0.7311], ["Al", 0.2431, 0.8557, 0.864], ["O", 0.7427, 0.0086, 0.7405], ["Mg", 0.2017, 0.3773, 0.5064], ["Al", 0.6893, 0.4205, 0.8666], ["O", 0.3803, 0.8913, 0.9863], ["Mg", 0.6112, 0.6312, 0.9164], ["Mg", 0.9745, 0.4929, 0.8525], ["O", 0.479, 0.7746, 0.5267], ["O", 0.5153, 0.1213, 0.7793], ["O", 0.7824, 0.3127, 0.8942], ["O", 0.2933, 0.4411, 0.8159], ["O", 0.9239, 0.4949, 0.6892], ["Mg", 0.8631, 0.4384, 0.9301], ["Mg", 0.7354, 0.068, 0.6835], ["Al", 0.6015, 0.2605, 0.7808], ["Mg", 0.8605, 0.8777, 0.7641], ["Al", 0.4819, 0.2638, 0.6589], ["O", 0.2999, 0.2912, 0.8878], ["Mg", 0.6683, 0.5497, 0.4977], ["O", 0.0834, 0.2397, 0.6728], ["O", 0.452, 0.5649, 0.7078], ["O", 0.203, 0.4758, 0.6269], ["Mg", 0.9072, 0.3389, 0.4903], ["O", 0.8349, 0.1198, 0.838], ["Al", 0.9382, 0.8582, 0.6514], ["Mg", 0.8545, 0.6405, 0.7196], ["Mg", 0.0694, 0.6779, 0.9189], ["O", 0.2906, 0.7215, 0.6756], ["Mg", 0.0884, 0.4218, 0.6771], ["O", 0.9256, 0.1775, 0.6022], ["O", 0.2609, 0.727, 0.4666], ["O", 0.9728, 0.0304, 0.9072], ["O", 0.4536, 0.8856, 0.808], ["Mg", 0.1506, 0.0347, 0.7908], ["O", 0.07, 0.3215, 0.8566], ["Mg", 0.4191, 0.8159, 0.5835], ["O", 0.8657, 0.3897, 0.9895], ["O", 0.764, 0.2145, 0.4675], ["Mg", 0.3827, 0.8859, 0.4931], ["Al", 0.9488, 0.1655, 0.6561], ["Mg", 0.2066, 0.8412, 0.6444], ["O", 0.5455, 0.4798, 0.8874], ["Mg", 0.3511, 0.1473, 0.7481], ["Mg", 0.1224, 0.647, 0.4942], ["O", 0.7593, 0.9697, 0.9596], ["O", 0.014, 0.5108, 0.9115], ["O", 0.7259, 0.541, 0.9549], ["O", 0.0152, 0.2685, 0.946], ["Mg", 0.3419, 0.8427, 0.7587], ["Al", 0.0537, 0.1916, 0.5696], ["O", 0.7072, 0.7869, 0.7828], ["O", 0.7132, 0.9757, 0.6128], ["O", 0.2683, 0.4733, 0.9507], ["Mg", 0.3822, 0.1311, 0.9151], ["Mg", 0.8042, 0.3772, 0.716], ["O", 0.0233, 0.784, 0.5174], ["O", 0.2403, 0.6915, 0.77], ["Al", 0.2275, 0.3025, 0.8375], ["O", 0.7914, 0.541, 0.8557], ["O", 0.2531, 0.9946, 0.7426], ["Mg", 0.2458, 0.6123, 0.8258], ["O", 0.6221, 0.1314, 0.9906], ["Mg", 0.1499, 0.0911, 0.4907], ["Mg", 0.8448, 0.1272, 0.7747], ["Mg", 0.9393, 0.2078, 0.8847], ["Mg", 0.667, 0.1005, 0.5026], ["O", 0.1946, 0.2425, 0.4624], ["O", 0.6099, 0.1749, 0.5561], ["O", 0.5954, 0.1536, 0.6457], ["O", 0.4476, 0.997, 0.5892], ["O", 0.0277, 0.0273, 0.4558], ["O", 0.4817, 0.6168, 0.8002], ["Mg", 0.7096, 0.311, 0.6361], ["O", 0.2486, 0.0743, 0.959], ["Mg", 0.621, 0.8982, 0.9068], ["O", 0.0634, 0.8099, 0.6799], ["Mg", 0.0923, 0.9781, 0.7098], ["Al", 0.4773, 0.7449, 0.8347], ["O", 0.5961, 0.357, 0.6828], ["Mg", 0.7658, 0.7357, 0.8403], ["O", 0.4513, 0.341, 0.6131], ["Mg", 0.8904, 0.4487, 0.5655], ["O", 0.5987, 0.7476, 0.8695], ["Mg", 0.1653, 0.6074, 0.586], ["O", 0.2358, 0.5454, 0.5312], ["O", 0.8208, 0.238, 0.6767], ["O", 0.5165, 0.5492, 0.4624], ["Mg", 0.5951, 0.9359, 0.7661], ["Mg", 0.427, 0.0489, 0.8332], ["O", 0.0345, 0.3202, 0.5364], ["Al", 0.5876, 0.07, 0.5983], ["O", 0.3483, 0.2119, 0.6839], ["O", 0.382, 0.8828, 0.43], ["Mg", 0.1471, 0.0017, 0.9174], ["O", 0.2608, 0.1777, 0.8041], ["O", 0.6088, 0.3142, 0.8334], ["Mg", 0.9293, 0.9264, 0.4948], ["O", 0.875, 0.8734, 0.4339], ["O", 0.1993, 0.1957, 0.5983], ["O", 0.9571, 0.7915, 0.9591], ["O", 0.1575, 0.875, 0.818], ["O", 0.1964, 0.5029, 0.7142], ["Mg", 0.6222, 0.5803, 0.5891], ["O", 0.5341, 0.7203, 0.623], ["O", 0.1436, 0.8288, 0.9049], ["Mg", 0.5113, 0.3324, 0.5539], ["Mg", 0.4106, 0.6027, 0.5131], ["Mg", 0.1398, 0.3747, 0.9164], ["O", 0.1837, 0.011, 0.6565], ["O", 0.5451, 0.0632, 0.8838], ["O", 0.2355, 0.7823, 0.5877], ["O", 0.1214, 0.6412, 0.9822], ["O", 0.7504, 0.2758, 0.7618], ["O", 0.7329, 0.7152, 0.5665], ["O", 0.7969, 0.8603, 0.8902], ["O", 0.811, 0.4627, 0.514], ["Mg", 0.1408, 0.6836, 0.7178], ["Al", 0.0516, 0.7536, 0.8018], ["Mg", 0.4746, 0.4496, 0.8236], ["O", 0.7195, 0.7199, 0.47], ["Mg", 0.4108, 0.4, 0.9202], ["Mg", 0.8736, 0.5748, 0.6377], ["O", 0.8222, 0.7418, 0.6608], ["O", 0.5425, 0.5067, 0.5423], ["O", 0.2929, 0.0082, 0.8762], ["O", 0.3662, 0.3825, 0.4336], ["Mg", 0.1273, 0.894, 0.5547], ["O", 0.9168, 0.0113, 0.6706], ["Mg", 0.2862, 0.362, 0.5908], ["O", 0.3366, 0.7243, 0.8609], ["O", 0.3385, 0.2874, 0.5375], ["O", 0.5051, 0.8223, 0.7281], ["Mg", 0.9022, 0.9627, 0.8539]]}, "structure_after_r2scan": {"lattice_angstrom": [[10.88, 0.0, 0.0], [0.0, 10.88, 0.0], [0.0, 0.0, 32.426]], "sites_fractional": [["Si", 0.9765, 0.9693, 0.4133], ["Si", 0.2646, 0.2722, 0.4195], ["Si", 0.9958, 0.4696, 0.4188], ["Si", 0.2796, 0.7646, 0.4188], ["Si", 0.4917, 0.9808, 0.421], ["Si", 0.7784, 0.2561, 0.4196], ["Si", 0.4732, 0.4789, 0.4204], ["Si", 0.7678, 0.7589, 0.425], ["Si", 0.1295, 0.3707, 0.3741], ["Si", 0.3783, 0.1249, 0.3811], ["Si", 0.1281, 0.8645, 0.3774], ["Si", 0.378, 0.6208, 0.3763], ["Si", 0.6259, 0.3704, 0.3821], ["Si", 0.8734, 0.1176, 0.3746], ["Si", 0.63, 0.8679, 0.3801], ["Si", 0.8769, 0.6185, 0.3822], ["Si", 0.9998, 0.2467, 0.3343], ["Si", 0.2508, 0.0009, 0.337], ["Si", 0.9977, 0.7431, 0.3364], ["Si", 0.2498, 0.5017, 0.3341], ["Si", 0.5015, 0.249, 0.3372], ["Si", 0.7447, 0.9952, 0.3349], ["Si", 0.5026, 0.7495, 0.3357], ["Si", 0.7484, 0.4985, 0.338], ["Si", 0.125, 0.125, 0.2936], ["Si", 0.375, 0.375, 0.2936], ["Si", 0.125, 0.625, 0.2936], ["Si", 0.375, 0.875, 0.2936], ["Si", 0.625, 0.125, 0.2936], ["Si", 0.875, 0.375, 0.2936], ["Si", 0.625, 0.625, 0.2936], ["Si", 0.875, 0.875, 0.2936], ["Si", 0.0, 0.0, 0.2516], ["Si", 0.25, 0.25, 0.2516], ["Si", 0.0, 0.5, 0.2516], ["Si", 0.25, 0.75, 0.2516], ["Si", 0.5, 0.0, 0.2516], ["Si", 0.75, 0.25, 0.2516], ["Si", 0.5, 0.5, 0.2516], ["Si", 0.75, 0.75, 0.2516], ["Si", 0.125, 0.375, 0.2097], ["Si", 0.375, 0.125, 0.2097], ["Si", 0.125, 0.875, 0.2097], ["Si", 0.375, 0.625, 0.2097], ["Si", 0.625, 0.375, 0.2097], ["Si", 0.875, 0.125, 0.2097], ["Si", 0.625, 0.875, 0.2097], ["Si", 0.875, 0.625, 0.2097], ["Si", 0.0, 0.25, 0.1678], ["Si", 0.25, 0.0, 0.1678], ["Si", 0.0, 0.75, 0.1678], ["Si", 0.25, 0.5, 0.1678], ["Si", 0.5, 0.25, 0.1678], ["Si", 0.75, 0.0, 0.1678], ["Si", 0.5, 0.75, 0.1678], ["Si", 0.75, 0.5, 0.1678], ["Si", 0.125, 0.125, 0.1258], ["Si", 0.375, 0.375, 0.1258], ["Si", 0.125, 0.625, 0.1258], ["Si", 0.375, 0.875, 0.1258], ["Si", 0.625, 0.125, 0.1258], ["Si", 0.875, 0.375, 0.1258], ["Si", 0.625, 0.625, 0.1258], ["Si", 0.875, 0.875, 0.1258], ["Si", 0.9996, 0.0029, 0.0825], ["Si", 0.2452, 0.2556, 0.083], ["Si", 0.9994, 0.5, 0.0839], ["Si", 0.251, 0.7512, 0.0822], ["Si", 0.4982, 0.002, 0.0862], ["Si", 0.7484, 0.2532, 0.0829], ["Si", 0.4939, 0.5053, 0.0821], ["Si", 0.7484, 0.7524, 0.0845], ["Si", 0.1231, 0.3813, 0.0385], ["Si", 0.3772, 0.1306, 0.0453], ["Si", 0.1294, 0.8832, 0.0402], ["Si", 0.3764, 0.632, 0.0361], ["Si", 0.6166, 0.3783, 0.041], ["Si", 0.878, 0.1313, 0.0397], ["Si", 0.6221, 0.8789, 0.0446], ["Si", 0.8739, 0.6288, 0.0433], ["Si", 0.9762, 0.2795, 0.996], ["Si", 0.2806, 0.9941, 0.0014], ["Si", 0.017, 0.7367, 0.003], ["Si", 0.2252, 0.5275, 0.9956], ["Si", 0.5137, 0.2289, 0.0001], ["Si", 0.7227, 0.0255, 0.0048], ["Si", 0.4877, 0.7863, 0.9972], ["Si", 0.7583, 0.4921, 0.0028], ["Al", 0.2103, 0.148, 0.6544], ["O", 0.9749, 0.7119, 0.753], ["Mg", 0.3348, 0.1012, 0.5594], ["Mg", 0.6758, 0.1595, 0.8683], ["O", 0.4557, 0.2559, 0.9551], ["Al", 0.8778, 0.9034, 0.933], ["Mg", 0.8544, 0.9998, 0.577], ["O", 0.0302, 0.0445, 0.54], ["Mg", 0.6591, 0.8056, 0.5206], ["O", 0.9558, 0.8586, 0.5982], ["O", 0.5525, 0.7592, 0.9532], ["Mg", 0.3023, 0.5347, 0.67], ["O", 0.9789, 0.5752, 0.5889], ["O", 0.5316, 0.0054, 0.4689], ["Al", 0.5595, 0.4491, 0.7209], ["O", 0.0684, 0.6169, 0.8362], ["Mg", 0.5862, 0.6704, 0.7566], ["Mg", 0.3224, 0.5168, 0.7557], ["O", 0.0591, 0.4962, 0.4633], ["O", 0.2628, 0.9807, 0.521], ["O", 0.4951, 0.3687, 0.7633], ["Mg", 0.6893, 0.7878, 0.6189], ["O", 0.7529, 0.4499, 0.6094], ["O", 0.9865, 0.0142, 0.7628], ["Mg", 0.9089, 0.7186, 0.5614], ["O", 0.8933, 0.3572, 0.4297], ["O", 0.7709, 0.9543, 0.5223], ["Mg", 0.4598, 0.7228, 0.6793], ["O", 0.908, 0.8136, 0.8213], ["O", 0.6953, 0.5324, 0.7312], ["Al", 0.2372, 0.8449, 0.8648], ["O", 0.736, 0.9973, 0.7423], ["Mg", 0.196, 0.3704, 0.5063], ["Al", 0.6832, 0.4096, 0.868], ["O", 0.3819, 0.8902, 0.9872], ["Mg", 0.6053, 0.6225, 0.9175], ["Mg", 0.9702, 0.483, 0.8538], ["O", 0.4763, 0.7659, 0.5269], ["O", 0.509, 0.1114, 0.7802], ["O", 0.7763, 0.3023, 0.8958], ["O", 0.2878, 0.43, 0.817], ["O", 0.92, 0.4834, 0.689], ["Mg", 0.857, 0.4311, 0.9304], ["Mg", 0.7291, 0.0598, 0.6858], ["Al", 0.5957, 0.2502, 0.7813], ["Mg", 0.8519, 0.8651, 0.7654], ["Al", 0.4764, 0.2492, 0.659], ["O", 0.2938, 0.2816, 0.8887], ["Mg", 0.6656, 0.5412, 0.4979], ["O", 0.0773, 0.2264, 0.6731], ["O", 0.4478, 0.5543, 0.7082], ["O", 0.1988, 0.4647, 0.6271], ["Mg", 0.9, 0.3243, 0.4907], ["O", 0.8279, 0.1083, 0.8391], ["Al", 0.9312, 0.8462, 0.6519], ["Mg", 0.8501, 0.6291, 0.7189], ["Mg", 0.066, 0.6681, 0.9199], ["O", 0.2845, 0.7108, 0.6768], ["Mg", 0.0841, 0.4084, 0.6774], ["O", 0.9204, 0.1642, 0.6025], ["O", 0.2584, 0.722, 0.4663], ["O", 0.9686, 0.0208, 0.9078], ["O", 0.4463, 0.875, 0.8084], ["Mg", 0.1448, 0.0226, 0.7919], ["O", 0.064, 0.3113, 0.8576], ["Mg", 0.4139, 0.805, 0.5838], ["O", 0.8641, 0.3846, 0.9903], ["O", 0.7594, 0.2062, 0.4668], ["Mg", 0.3805, 0.8773, 0.4929], ["Al", 0.9425, 0.1522, 0.6564], ["Mg", 0.1981, 0.8277, 0.645], ["O", 0.5404, 0.4699, 0.8885], ["Mg", 0.3443, 0.1346, 0.7486], ["Mg", 0.1212, 0.6408, 0.494], ["O", 0.7585, 0.9659, 0.961], ["O", 0.0099, 0.5014, 0.9129], ["O", 0.7222, 0.5349, 0.956], ["O", 0.0124, 0.2587, 0.9475], ["Mg", 0.3372, 0.8296, 0.7581], ["Al", 0.0484, 0.1789, 0.57], ["O", 0.6979, 0.7758, 0.7845], ["O", 0.706, 0.9611, 0.6107], ["O", 0.2641, 0.4678, 0.9512], ["Mg", 0.3771, 0.1222, 0.9156], ["Mg", 0.7978, 0.366, 0.7157], ["O", 0.0205, 0.7753, 0.5175], ["O", 0.2367, 0.6791, 0.7703], ["Al", 0.2214, 0.2917, 0.8383], ["O", 0.7866, 0.5297, 0.8578], ["O", 0.2467, 0.982, 0.7439], ["Mg", 0.2405, 0.6023, 0.8259], ["O", 0.6214, 0.1281, 0.9914], ["Mg", 0.1501, 0.0848, 0.4908], ["Mg", 0.8387, 0.1157, 0.7758], ["Mg", 0.9332, 0.1973, 0.8856], ["Mg", 0.6635, 0.0907, 0.5024], ["O", 0.1932, 0.2365, 0.4619], ["O", 0.6012, 0.1621, 0.5559], ["O", 0.591, 0.1395, 0.6461], ["O", 0.4402, 0.9856, 0.5905], ["O", 0.0255, 0.0232, 0.4564], ["O", 0.4776, 0.606, 0.801], ["Mg", 0.704, 0.2978, 0.6357], ["O", 0.2448, 0.0668, 0.9595], ["Mg", 0.6144, 0.8884, 0.9073], ["O", 0.0545, 0.7958, 0.681], ["Mg", 0.0856, 0.9644, 0.7111], ["Al", 0.4716, 0.7347, 0.8351], ["O", 0.5896, 0.3441, 0.6829], ["Mg", 0.758, 0.7244, 0.8413], ["O", 0.4454, 0.3243, 0.613], ["Mg", 0.8865, 0.4374, 0.5652], ["O", 0.5917, 0.7379, 0.8704], ["Mg", 0.1614, 0.5955, 0.5858], ["O", 0.2324, 0.5378, 0.531], ["O", 0.8154, 0.2267, 0.6769], ["O", 0.5145, 0.5442, 0.4626], ["Mg", 0.588, 0.9237, 0.7668], ["Mg", 0.4205, 0.0385, 0.8336], ["O", 0.0287, 0.3081, 0.5369], ["Al", 0.5815, 0.0573, 0.5984], ["O", 0.3423, 0.1977, 0.6841], ["O", 0.378, 0.8792, 0.4296], ["Mg", 0.1429, 0.9917, 0.9184], ["O", 0.2545, 0.1668, 0.8051], ["O", 0.6046, 0.3041, 0.8341], ["Mg", 0.9287, 0.9202, 0.4953], ["O", 0.8737, 0.869, 0.4342], ["O", 0.1933, 0.1817, 0.5989], ["O", 0.9532, 0.784, 0.96], ["O", 0.148, 0.8635, 0.8197], ["O", 0.1922, 0.4891, 0.7148], ["Mg", 0.6184, 0.5674, 0.5887], ["O", 0.5286, 0.7066, 0.6228], ["O", 0.1406, 0.8187, 0.9065], ["Mg", 0.5033, 0.3205, 0.5534], ["Mg", 0.4077, 0.5936, 0.5131], ["Mg", 0.135, 0.3651, 0.9175], ["O", 0.175, 0.9973, 0.6577], ["O", 0.5389, 0.0526, 0.8847], ["O", 0.2304, 0.7707, 0.5881], ["O", 0.1193, 0.6358, 0.9832], ["O", 0.7443, 0.2639, 0.7619], ["O", 0.7292, 0.7021, 0.5658], ["O", 0.7909, 0.8507, 0.8918], ["O", 0.8055, 0.4499, 0.5141], ["Mg", 0.1346, 0.6697, 0.719], ["Al", 0.0423, 0.7429, 0.8033], ["Mg", 0.4696, 0.4393, 0.824], ["O", 0.7189, 0.713, 0.4698], ["Mg", 0.4047, 0.3912, 0.9208], ["Mg", 0.8694, 0.5625, 0.6375], ["O", 0.8155, 0.7287, 0.6606], ["O", 0.5371, 0.4946, 0.5423], ["O", 0.2871, 0.998, 0.8767], ["O", 0.3643, 0.3794, 0.4336], ["Mg", 0.1253, 0.8839, 0.5547], ["O", 0.9075, 0.9987, 0.6714], ["Mg", 0.2797, 0.3474, 0.5916], ["O", 0.3311, 0.714, 0.8613], ["O", 0.3297, 0.2766, 0.5377], ["O", 0.5007, 0.811, 0.728], ["Mg", 0.8969, 0.9517, 0.8549]]}, "definitions": "The barrier for holes is the channel's valence edge less the insulator's, and that for electrons is the insulator's conduction edge less the channel's. By our own rule, the glass's valence edge passes over one filled level for every 20 anions, which in oxides usually puts it 0.2 to 0.7 eV under the highest, and with nitrogen can put it further. Its conduction edge passes over up to as many empty levels that are spread over fewer than ten atoms.", "run_times": ["r²SCAN and HSE06 on the channel's crystal in our DFT code (8 atoms): 26 s on 16 vCPUs (Intel Xeon).", "melt, quench and vibrations of the glass with PET-MAD, 6 runs (126 atoms): 2,616 to 4,400 s each on 4 vCPUs (AMD EPYC).", "r²SCAN relaxation of the glass in our DFT code, 6 runs (126 atoms): 61 to 354 s each on 16 vCPUs (AMD EPYC, Intel Xeon).", "levels of the glass in our DFT code, once with HSE06 and twice with dielectric-dependent PBE0, 6 runs (126 atoms): 252 to 393 s each on 16 vCPUs (AMD EPYC, Intel Xeon).", "melt and quench of the insulator on the channel with PET-MAD, 10 runs (251 atoms): 1,378 to 1,788 s each on 16 vCPUs (AMD EPYC).", "r²SCAN relaxation of the stack in our DFT code, 10 runs (251 atoms): 93 to 229 s each on 16 vCPUs (AMD EPYC, Intel Xeon)."]}